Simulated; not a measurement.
{"formula": "ZrTi2Pd9", "space_group": "P4/mmm", "property": "Bader charges", "method": {"name": "r²SCAN, with Bader's analysis of the density", "program": "our DFT code", "known_error": "In our tests on over 100 crystals, our DFT code's and VASP's mean charges of an element differed by 0.01 e in the median, and by about 0.3 e at most, in perchlorates, where our DFT code's match a calculation with all the electrons."}, "notes": ["Sites are numbered by element in the order of the structure's list, and are given only where an element's atoms differ by 0.05 e or more.", "A Bader charge is not an oxidation state: in a salt it's usually smaller, and in an alloy it also counts how the atoms share the space.", "Our own script averages the atoms' charges, and gives any maximum of the density on a bond between two like atoms of a non-metal or metalloid to those atoms.", "Electrons between the atoms, as in an electride, count as an atom's unless the density has a maximum there."], "values": {"mean_charges_e": {"Zr": 1.81, "Ti": 1.57, "Pd": -0.55}, "charges_of_unlike_sites_e": {"Pd1": -0.62, "Pd2": -0.54, "Pd3": -0.51, "Pd4": -0.56}, "mean_basin_volumes_Å3": {"Zr": 12.3, "Ti": 9.7, "Pd": 16.7}}, "structure": {"cell": {"a": 3.932, "c": 11.766}, "sites": [["Zr", "1a", 0, 0, 0], ["Ti", "2g", 0, 0, 0.337], ["Pd", "1c", 0.5, 0.5, 0], ["Pd", "2e", 0, 0.5, 0.5], ["Pd", "2h", 0.5, 0.5, 0.3363], ["Pd", "4i", 0, 0.5, 0.1727]], "relaxed_in": "r²SCAN", "starting_structure": "a calculated one from the Alexandria database"}, "ground_state": {"method": "r²SCAN", "program": "our DFT code", "energy_above_hull_meV_per_atom": 16, "magnetic_order": "none"}, "run_times": {"this_property": ["Our DFT code, r²SCAN single point with Bader charges (12 atoms, 800 k-points): 33 s on 4 vCPUs (AMD EPYC)."]}}